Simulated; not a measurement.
{"subject": "Segregation of C in place of Si to the (111) twin boundary of NiSi (MnP type)", "series": ["Guests in place of Si at the (111) twin boundary of NiSi (MnP type), in which the guest changes", "C in place of Si at the grain boundaries of NiSi (MnP type), in which the boundary changes"], "method": "Plane-wave PAW r²SCAN, at a cutoff of 480 eV, with no spin–orbit coupling, zero-point energy or entropy. The periodic cell has 240 sites and one guest for every 1.14 nm² of the boundary, 10.1 Å from its images. Its size is fixed, and its second boundary, whose atoms are held, is 12.7 Å away. The learned potential PET-MAD proposed forms at the boundary from 36 starts. r²SCAN relaxed 5 of those forms, mostly the likeliest to be lowest. The perfect crystal, in a cell of 96 sites, was searched likewise. Throughout, the perfect crystal included, the guest replaces one Si atom. It may prefer another sort of site, which isn't compared here. A guest beside a vacancy wasn't tried, and a large one may lie lower there. Relaxations ran to 0.015 eV/Å, looser than the program's default, on 4 k-points with a Gaussian smearing of 0.25 eV. Each energy is a single point on 21 k-points, at a smearing of 0.15 eV, with a search for lower electronic states, extrapolated to no smearing. In those the program solves a few k-points and interpolates to the rest, which isn't its default, and the search's trials take a coarser mesh. The other cells' meshes are about as dense. The other methods are such single points on r²SCAN's lowest structures, scaled to their own volume of NiSi: PBEsol (390 eV, lengths × 0.9978) and RPBE (390 eV, lengths × 1.0162). Neighbours are an element's atoms up to 1.25 times as far as its nearest. A Bader charge is left out where the program warned that the basins are ill-defined. A segregation energy is a form's energy less that of the guest's lowest form in the perfect crystal, so a negative one means that the boundary binds it. Whether the guest would dissolve or precipitate isn't tested.", "known_errors": "In our tests on 6 cases in conducting compounds, twice the area moved the lowest segregation energy by 0.03 eV on average (3% of the mean size, and at most 0.05 eV), and the change in the work of separation by 0.02 eV on average (2% of the mean size, and at most 0.03 eV). Harder searches on other potentials found a form over 0.05 eV lower, in the bulk or at the boundary, in 1 of 20 random cases, and on the faces in 1 of 20. The wider cells were of NiAl, RuAl and TiN, the searches were in those, ZrN and TaN, and neither had a silicide or an antisite.", "lab_check": "Too few measurements could be compared to pass or fail our segregation energies in conducting compounds. Against the only one, a loosely measured free energy in NiAl, r²SCAN bound the guest too strongly, by 438% of the measured size.", "clean_boundary": {"method": "r²SCAN", "crystal": "MnP type", "disorientation_deg": 83.43, "energy_J_m2": 0.748, "excess_volume_A": 0.21, "work_of_separation_J_m2": 3.09, "roomiest_hole_radius_A": 2.15, "roomiest_hole_radius_in_the_bulk_A": 1.93, "repeat_in_coincidence_cells": 1, "found_by": "A search of 1,863 trials on interatomic potentials, ranked by the learned PET-MAD, varied the grains' slide, the boundary's number of atoms and its repeat, at the crystal's composition. r²SCAN relaxed the lowest candidates, and this is the lowest of those that ended soundly, or the simplest that ties with it."}, "in_the_perfect_crystal": [{"form": "in place of Si", "r²SCAN": {"site_without_the_guest": {"neighbours": "6 Ni at a mean 2.34 Å and 4 Si at a mean 2.91 Å", "Voronoi_volume_A3": 12.3}, "guest_off_that_site_A": 0.32, "guest_to_neighbours_A": {"Ni": [1.93, 2.04, 2.04, 2.1, 2.1]}, "guest_Voronoi_volume_A3": 10.2, "largest_move_of_the_host_A": 0.37, "guest_Bader_charge_e": -0.76}}], "at_the_boundary": [{"form": "in place of Si, 1.1 Å from the plane", "such_places_per_nm2": 5.25, "r²SCAN": {"site_without_the_guest": {"neighbours": "5 Ni at a mean 2.35 Å and 2 Si at a mean 2.41 Å", "Voronoi_volume_A3": 12.8}, "guest_to_neighbours_A": {"Si": [1.9, 2.27], "Ni": [2.04, 2.08, 2.12, 2.2]}, "guest_Voronoi_volume_A3": 10.0, "largest_move_of_the_host_A": 0.43, "guest_Bader_charge_e": -1.41, "segregation_energy_eV": -1.15}}, {"form": "off its site, on the plane, with one Si site (the roomiest) left empty 1.7 Å away", "such_places_per_nm2": 5.25, "r²SCAN": {"site_without_the_guest": {"neighbours": "5 Ni at a mean 2.31 Å and 6 Si at a mean 2.95 Å", "Voronoi_volume_A3": 13.1}, "guest_off_that_site_A": 1.74, "guest_to_neighbours_A": {"Si": [1.85], "Ni": [1.92, 1.94, 2.01, 2.05]}, "guest_Voronoi_volume_A3": 10.8, "largest_move_of_the_host_A": 0.18, "guest_Bader_charge_e": -1.4, "segregation_energy_eV": -0.43}}, {"form": "in place of Si, 3.5 Å from the plane (the tightest site)", "such_places_per_nm2": 5.25, "r²SCAN": {"site_without_the_guest": {"neighbours": "6 Ni at a mean 2.32 Å and 6 Si at a mean 3.04 Å", "Voronoi_volume_A3": 12.1}, "guest_to_neighbours_A": {"Ni": [1.92, 1.94, 2.06, 2.08, 2.23]}, "guest_Voronoi_volume_A3": 10.0, "largest_move_of_the_host_A": 0.42, "guest_Bader_charge_e": -0.76, "segregation_energy_eV": -0.26}}, {"form": "off its site, on the plane, with one Si site left empty 2.8 Å away", "such_places_per_nm2": 5.25, "r²SCAN": {"site_without_the_guest": {"neighbours": "6 Ni at a mean 2.35 Å and 3 Si at a mean 2.79 Å", "Voronoi_volume_A3": 12.5}, "guest_off_that_site_A": 2.84, "guest_to_neighbours_A": {"Si": [1.92, 1.93], "Ni": [1.93, 1.96, 1.97, 2.02]}, "guest_Voronoi_volume_A3": 8.4, "largest_move_of_the_host_A": 0.2, "guest_Bader_charge_e": -1.93, "segregation_energy_eV": -0.22}}, {"form": "in place of Si, 1.6 Å from the plane", "such_places_per_nm2": 5.25, "r²SCAN": {"site_without_the_guest": {"neighbours": "6 Ni at a mean 2.35 Å and 3 Si at a mean 2.80 Å", "Voronoi_volume_A3": 12.5}, "guest_to_neighbours_A": {"Ni": [2.05, 2.1, 2.13, 2.16, 2.24, 2.52], "Si": [2.21]}, "guest_Voronoi_volume_A3": 10.3, "largest_move_of_the_host_A": 0.29, "segregation_energy_eV": 0.13}}], "lowest_form": {"segregation_energy_eV": {"r²SCAN": -1.15, "PBEsol": -1.19, "RPBE": -1.06}, "agreement": "The methods agree on the sign. In r²SCAN, PBEsol and RPBE the boundary binds the guest. They span 0.13 eV, or 11% of the largest."}, "cohesion": {"method": "The cell is parted at the weakest cut that was found for the clean boundary (others may be as weak) by 13 Å of vacuum, with a dipole correction, and relaxed. The change in the work of separation is the guest's energy on the faces less that in its lowest form at the boundary (Rice and Wang's measure), so a positive one strengthens it and a negative one embrittles it. This is ideal brittle parting, with no plasticity, and it matters only as far as the guest gathers there. r²SCAN relaxed 5 of the potential's forms on the faces.", "lab_check": "Too few measurements could be compared to pass or fail our changes to cohesion in conducting compounds. r²SCAN had the right sign for 0 of 2 guests that mechanical tests find to strengthen NiAl's boundaries, or for 2 of 2 with the guest left where the cut finds it. No other compound was checked.", "with_the_guest_in_its_lowest_form_on_or_just_under_either_face": {"form": "in place of Si, 0.6 Å beneath the outermost plane of a face that ends in Ni, though open to the vacuum", "r²SCAN": {"site_without_the_guest": {"neighbours": "6 Ni at a mean 2.30 Å and 2 Si at a mean 2.97 Å"}, "guest_off_that_site_A": 0.82, "guest_to_neighbours_A": {"Ni": [1.79, 1.8, 1.84, 1.85]}, "largest_move_of_the_host_A": 0.75, "guest_Bader_charge_e": -0.82, "change_in_work_function_eV": 0.08, "segregation_energy_eV": -1.86}, "at_this_coverage": {"r²SCAN": {"J_m2": -0.1, "percent_of_the_clean_work": -3.3}}}, "with_the_guest_left_where_that_cut_finds_it": {"form": "0.2 Å beneath the outermost plane of a face that ends in Ni, with one Si site left empty on the other face", "r²SCAN": {"site_without_the_guest": {"neighbours": "4 Ni at a mean 2.30 Å and 1 Si at a mean 2.45 Å"}, "guest_to_neighbours_A": {"Si": [1.91, 2.0], "Ni": [1.93, 1.93, 2.16, 2.18]}, "largest_move_of_the_host_A": 0.24, "guest_Bader_charge_e": -1.64, "change_in_work_function_eV": 0.1, "segregation_energy_eV": -1.12}, "change_in_work_of_separation_eV_per_guest": {"r²SCAN": 0.03, "PBEsol": 0.13, "RPBE": -0.08}, "at_this_coverage": {"r²SCAN": {"J_m2": 0.0, "percent_of_the_clean_work": 0.1}}, "agreement": "The methods disagree on the sign. In RPBE it lowers the work of this parting, which isn't the easiest. In PBEsol it raises the work of this parting, which isn't the easiest. In r²SCAN the value is within 0.05 eV of zero. They span 0.21 eV, or 162% of the largest."}}, "structure": {"about": "The lowest form at the boundary, relaxed in r²SCAN, in Å, from the guest outwards. The boundary is normal to z.", "cell": [[10.385, 6.233, 0.0], [-7.94, 6.233, 0.0], [0.0, 0.0, 25.423]], "atoms": "C 0.00 0.00 0.00; Si -0.18 -0.08 1.89; Ni -1.52 0.80 -1.10; Ni 0.45 2.02 -0.23; Ni 1.42 -1.57 -0.05; Ni -0.66 -1.55 -1.42; Si 2.15 0.54 -0.47; Ni -2.59 -0.44 1.23; Si 0.08 1.63 -2.57; Si 1.60 -1.33 -2.30; Ni 1.52 -1.64 2.45; Si -2.38 -2.35 -0.09; Si 0.07 -3.36 -0.12; Si -1.77 2.86 -0.13; Ni 0.48 2.07 2.65; Ni 2.67 2.10 1.18; Si 2.18 0.53 2.83; Si -2.05 -0.63 -2.98; Ni 2.30 0.86 -2.80; Ni 3.58 -0.42 1.17; Ni 0.18 -0.36 -3.76; Si -3.88 0.55 -0.47; Ni -1.64 0.84 3.51; Si -2.39 -2.37 2.46; Si -1.75 2.87 2.49; Si 0.08 -3.37 2.49; Ni -0.70 -1.60 3.81; Ni -3.47 2.12 1.19; Si 1.90 3.86 -0.10; Si 3.68 -2.33 -0.13; Si -2.36 2.56 -2.64; Si -0.57 -3.53 -2.66; Ni 1.45 3.42 -2.46; Ni -0.30 4.55 -0.11; Ni -1.62 -4.15 1.19; Ni -2.81 -2.80 -2.45; Ni 4.43 0.87 -1.29; Ni -3.80 0.87 -2.80; Si -3.92 0.54 2.85; Ni -4.59 -1.65 -0.10; Si 1.92 3.87 2.48; Ni 3.32 -2.84 -2.50; Si 3.73 -2.35 2.49; Si 1.56 -1.30 4.66; Ni 1.16 -2.85 -4.05; Si 4.03 -0.66 -3.06; Si 0.05 1.62 4.91; Ni -0.30 4.57 2.48; Si 4.36 2.86 -0.14; Si -4.53 -1.28 -2.31; Si 3.70 2.62 -2.70; Ni -0.68 3.37 -4.02; Si -0.56 1.39 -5.19; Si 1.89 0.38 -5.12; Si -0.25 4.96 -2.31; Ni 0.16 -5.33 -1.30; Ni -4.61 -1.67 2.49; Ni -3.81 -4.16 -0.35; Ni -1.96 -0.37 -5.31; Ni 2.28 0.87 5.17; Si 4.35 2.85 2.52; Si -2.07 -0.63 5.36; Ni 4.42 0.87 3.67; Si -0.25 -1.89 -5.54; Ni 5.41 -1.66 -1.56; Si 5.90 -0.13 0.06; Si -2.70 -2.53 -4.74; Ni -5.65 2.10 -0.36; Ni 1.44 3.42 4.83; Ni -2.82 2.15 -4.96; Si -2.39 2.58 5.02; Ni 0.16 -0.35 6.13; Si -0.58 -3.55 5.04; Si 1.57 3.68 -4.75; Ni -2.82 -2.80 4.82; Ni -3.82 -4.16 2.73; Si -6.32 -0.11 0.06; Ni -1.97 -5.33 -2.80; Si 5.90 -0.13 2.32; Ni 3.29 2.15 -4.98; Si 3.42 -2.55 -4.78; Ni 0.15 -5.34 3.67; Ni -0.99 -4.06 -4.96; Ni -3.82 0.88 5.18; Ni 3.29 -2.82 4.85; Ni -5.65 2.08 2.73; Si -4.22 0.39 -5.12; Si -4.54 -1.28 4.69; Si -6.33 -0.12 2.32; Si 4.01 -0.66 5.43; Ni 4.15 -0.38 -5.35; Si -6.04 1.64 -2.62; Ni 2.01 -1.60 -6.28; Si 3.69 2.62 5.07; Si -0.26 4.96 4.68; Ni 5.41 -1.65 3.94; Si 6.17 1.65 -2.61; Ni 1.16 2.14 -6.52; Ni -4.96 -2.85 -4.04; Ni -5.95 -0.36 -3.80; Ni 1.15 -2.85 6.41; Ni -6.81 -1.64 -1.56; Ni -0.69 3.37 6.39; Ni 6.28 -0.35 -3.79; Ni -0.97 0.90 -7.51; Ni -4.10 -1.60 -6.26; Ni -1.98 -5.34 5.18; Si -0.57 1.39 7.55; Si 1.88 0.38 7.48; Si 5.54 1.39 -5.20; Ni 0.18 4.63 -6.27; Si 1.26 0.14 -7.71; Ni -1.97 -0.37 7.68; Ni -0.13 -1.64 -7.84; Si -6.05 1.64 4.99; Si -2.70 -2.54 7.11; Si -2.38 -0.84 -7.61; Ni -6.81 -1.64 3.94; Si 6.17 1.65 4.99; Si -2.69 2.43 -7.26; Si -0.25 -1.89 7.92; Ni -2.82 2.15 7.34; Si 1.56 3.68 7.12; Si -0.86 -3.80 -7.26; Si 5.86 -1.91 -5.54; Ni -3.11 -4.09 -6.52; Si 3.41 -2.55 7.14; Ni 3.28 2.15 7.36; Si 8.32 0.53 -0.47; Si 3.42 2.43 -7.27; Ni -1.00 -4.06 7.34; Ni -4.95 2.13 -6.53; Si 3.73 -0.84 -7.64; Si -6.67 1.39 -5.20; Si -0.25 3.07 -8.01; Ni -5.96 -0.36 6.18; Ni -4.97 -2.85 6.42; Si -4.23 0.39 7.49; Si -6.36 -1.91 -5.56; Ni -8.61 -0.43 1.19; Si 1.58 -3.17 -8.02; Ni 4.14 -0.38 7.72; Si -8.20 -0.64 -3.05; Si 8.31 0.54 2.84; Ni 6.27 -0.35 6.17; Ni 2.00 -1.60 8.65; Si -4.84 0.13 -7.71; Ni 5.14 0.91 -7.52; Ni 1.15 2.13 8.89; Ni -2.25 -2.81 -8.76; Si 5.53 1.39 7.57; Si 8.01 0.40 -5.11; Si 1.89 5.39 -7.63; Ni 3.00 0.91 -9.04; Ni -3.11 0.90 -9.03; Ni 2.02 3.42 -8.77; Ni -8.07 -0.38 -5.34; Ni -4.10 -1.60 8.64; Si -4.52 -3.16 -8.02; Ni 0.17 4.64 8.64; Si -8.21 -0.64 5.42; Ni -0.97 0.90 9.88; Ni 3.86 -2.82 -8.76; Si -0.89 1.24 -9.87; Ni 5.98 -1.65 -7.84; Ni 0.85 -0.30 -9.97; Si 5.85 -1.91 7.92; Ni -6.24 -1.65 -7.85; Si 1.26 0.14 10.08; Si -6.68 1.40 7.58; Ni -3.12 -4.09 8.89; Si -2.70 2.43 9.63; Si -2.38 -0.84 9.99; Ni -0.14 -1.64 10.21; Si -6.37 -1.91 7.93; Ni -7.08 0.90 -7.52; Si -0.87 -3.80 9.63; Ni -4.95 2.14 8.90; Si -0.59 -2.10 -10.22; Si 3.41 2.43 9.65; Ni -1.28 -5.33 -9.03; Si 7.37 0.14 -7.70; Si 1.53 1.90 -10.39; Si -3.03 -1.08 -10.19; Si 3.07 -1.08 -10.19; Si 3.72 -0.84 10.00; Ni 1.63 -2.79 -10.22; Ni -0.20 3.44 -10.22; Si -0.25 3.07 10.39; Si 8.00 0.40 7.49; Si 1.58 -3.16 10.39; Ni -8.08 -0.38 7.71; Ni 5.13 0.90 9.89; Si -4.85 0.14 10.08; Si 5.22 1.24 -9.87; Ni -5.26 -0.30 -9.97; Si 1.24 5.16 -10.19; Ni -4.48 -2.79 -10.22; Si -4.58 1.90 -10.39; Si 1.89 5.39 10.00; Si -2.75 -4.33 -10.39; Ni -1.35 -0.33 -11.52; Si 3.69 4.14 -10.22; Ni -2.25 -2.81 11.13; Si -4.53 -3.16 10.39; Si 5.52 -2.10 -10.22; Ni 2.02 3.42 11.14; Ni 3.00 0.90 11.41; Ni -3.11 0.90 11.40; Ni 5.97 -1.65 10.21; Ni -2.28 2.21 -11.52; Ni -6.24 -1.65 10.22; Ni 3.86 -2.81 11.14; Si -6.99 1.24 -9.87; Ni 6.96 -0.30 -9.97; Ni -7.08 0.90 9.89; Ni -0.45 -4.03 -11.52; Si -0.89 1.24 12.24; Ni 3.83 2.21 -11.52; Ni 0.85 -0.30 12.35; Ni 4.76 -0.33 -11.52; Si 7.37 0.14 10.08; Ni -1.28 -5.33 11.40; Si -0.59 -2.10 12.60; Si 1.53 1.90 -12.66; Si -3.03 -1.08 12.57; Si 3.07 -1.08 12.57; Ni 1.63 -2.79 12.60; Ni -0.20 3.44 12.60; Si 5.22 1.24 12.24; Ni -5.26 -0.30 12.35; Si -4.58 1.90 -12.66; Si 1.24 5.16 12.57; Si -2.75 -4.33 -12.66; Ni -4.48 -2.79 12.60; Ni -7.45 -0.33 -11.52; Si 3.69 4.14 12.60; Si 5.52 -2.10 12.60; Si -6.99 1.24 12.24; Ni 6.96 -0.30 12.35"}, "run_times": ["relaxations with the learned potential PET-MAD, which propose the guest's sites, 3 runs (96 to 240 atoms): 94 to 976 s each on 16 vCPUs (AMD EPYC).", "r²SCAN relaxation, 2 runs (96 atoms): 98 to 520 s each on 8 vCPUs (AMD EPYC, Intel Xeon).", "r²SCAN single point, with a search for lower electronic states, in the DFT code, 2 runs (96 atoms): 336 to 731 s each on 8 vCPUs (AMD EPYC, Intel Xeon).", "PBEsol stresses of the perfect crystal, for its lattice, in the DFT code (8 atoms): 54 s on 16 vCPUs (AMD EPYC).", "PBEsol single point, with a search for lower electronic states, in the DFT code, 2 runs (96 atoms): 244 to 698 s each on 8 vCPUs (AMD EPYC, Intel Xeon).", "RPBE stresses of the perfect crystal, for its lattice, in the DFT code (8 atoms): 49 s on 16 vCPUs (AMD EPYC).", "RPBE single point, with a search for lower electronic states, in the DFT code, 2 runs (96 atoms): 263 to 307 s each on 8 vCPUs (AMD EPYC, Intel Xeon).", "r²SCAN relaxation, 2 runs (240 atoms): 13 to 20 s each on one H200.", "r²SCAN relaxation, 6 runs (240 atoms): 231 to 1,101 s each on 16 vCPUs (AMD EPYC, Intel Xeon).", "r²SCAN single point, with a search for lower electronic states, in the DFT code, 3 runs (240 atoms): 59 to 120 s each on one H100.", "r²SCAN single point, with a search for lower electronic states, in the DFT code, 5 runs (240 atoms): 606 to 908 s each on 32 vCPUs (AMD EPYC, Intel Xeon).", "PBEsol single point, with a search for lower electronic states, in the DFT code, 3 runs (240 atoms): 31 to 55 s each on one H100.", "PBEsol single point, with a search for lower electronic states, in the DFT code (240 atoms): 796 s on 16 vCPUs (AMD EPYC).", "RPBE single point, with a search for lower electronic states, in the DFT code, 3 runs (240 atoms): 39 to 55 s each on one H100.", "RPBE single point, with a search for lower electronic states, in the DFT code (240 atoms): 970 s on 16 vCPUs (Intel Xeon).", "r²SCAN relaxation, 8 runs (240 atoms): 18 to 39 s each on one H100.", "r²SCAN single point, with a search for lower electronic states, in the DFT code (240 atoms): 107 s on one H200.", "PBEsol single point, with a search for lower electronic states, in the DFT code (240 atoms): 50 s on one H200.", "RPBE single point, with a search for lower electronic states, in the DFT code (240 atoms): 46 s on one H200."]}